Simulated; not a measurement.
{"formula": "Mg2IrGe", "space_group": "P6_3/mmc", "property": "Mössbauer parameters", "of": {"nucleus": "193Ir"}, "method": {"name": "r²SCAN", "program": "dft", "known_error": "These runs use's own PAW data, which differ from the ground state's."}, "notes": ["Spin–orbit coupling is left out, which can move the gradients at and beside Ir. In our tests it moved some heavy elements' by next to nothing, and Bi's in Bi₂Se₃ by over half.", "The line was fitted to shifts from −2.26 to +0.26 mm/s, so one outside that range may be further off."], "values": {"sites": {"Ir": {"isomer_shift_mm_per_s": 0.35, "quadrupole_splitting_mm_per_s": -1.09, "Vzz_1e21_V_per_m2": -7.08, "asymmetry": 0, "Vzz_axis": "along c"}}}, "structure": {"cell": {"a": 4.27, "c": 8.745}, "sites": [["Mg", "4f", "1/3", "2/3", 0.5821], ["Ir", "2c", "1/3", "2/3", 0.25], ["Ge", "2b", 0, 0, 0.25]], "relaxed_in": "r²SCAN", "starting_structure": "a calculated one from the Open Quantum Materials Database"}, "ground_state": {"method": "r²SCAN", "program": "dft", "energy_above_hull_meV_per_atom": 0, "magnetic_order": "none"}, "notes_on_the_results": {"notes": ["The parameters are for atoms at rest. Velocities are for the γ ray of 73 keV. The splitting has the sign of eQVzz, for the ground level's tabulated quadrupole moment Q of +751 mb (Stone, IAEA, INDC(NDS)-0833, 2021).", "By Löwdin's projections in the DFT code, Ir's d orbitals hold 8.45 electrons, and dxy + dx²−y² − (dxz + dyz)/2 − dz² is −0.13, with z along the axis of Vzz. These counts move charge from anions to cations, so they compare only between sites with like neighbours, and to about 0.03 electron. A positive imbalance makes Vzz more positive, but uneven p orbitals, which aren't counted, often outweigh it.", "The isomer shift is against Ir metal, from the density at the nucleus by a straight line that is fitted to the measured shifts of 7 sites. So few sites make the known error itself unsure, and five of them are complex ions, which we calculated in salts of our own choice."]}, "run_times": {"this_property": ["r²SCAN single point with electric field gradients (8 atoms, 3,610 k-points): 54 s on 4 vCPUs (Intel Xeon).", "r²SCAN single point with electric field gradients on a coarser k-mesh as a check (8 atoms, 1,800 k-points): 52 s on 4 vCPUs (Intel Xeon).", "r²SCAN single point (8 atoms, 864 k-points): 15 s on 4 vCPUs (AMD EPYC).", "Together these used 8.1 vCPU-minutes."]}}